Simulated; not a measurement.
{"material": "amorphous SiO₂/largely crystalline HfO₂ with an oxide layer of 75% Sc and 25% Ga", "family": "dipole layers between amorphous silica and largely crystalline hafnia", "design": {"dopant": "Ga", "codopant": "Sc", "share": 75}, "added_cations_1e14_per_cm2": {"Ga": 1.81, "Sc": 5.44}, "method": "Learned potentials made this structure. NEP89 quenched the two films, and PET-MAD relaxed them, and then, with every mass set to 25 u, melted the middle of the stack at 5000 K, held it at 3200 K for 4.5 ps, cooled it to 1400 K in 9 ps and then to 100 K, and relaxed it. r²SCAN at 500 eV (PAW, Γ point, dipole correction) then relaxed it for up to 12 steps, towards 0.12 eV/Å. Atoms tagged 0 stayed where the potentials put them, and those tagged 2 moved as one body. The undoped stacks' and crystalline oxides' values were calculated beforehand in the DFT code, with the same PAW files. A threshold shift is the vacuum step of a blank, which is the same stack with a layer of HfO₂, less this stack's.", "check_against_measurements": "This method missed its check: for six elements, differences between mean shifts were 0.32 V off, where 0.25 was allowed and predicting no change gives 0.44. That supports a large change's direction, and not its size. The other quantities are unchecked. No measured shift was compared for Ga. Measured with Sc alone, in other stacks: −0.05 V for a whole film of its oxide, with fixed charge taken out (Adachi et al., ECS Transactions 11(4), 157, 2007).", "limits": "There is no silicon channel, gate metal or fixed charge, and the layer was put at the interface by hand. The potentials have no explicit long-range electrostatics. PET-MAD's energies favour large dipoles more than r²SCAN's do, so it probably exaggerates differences between layers. The slab's free faces can set its gap. The melt's height is fixed by an assumed volume for each oxide, which the added thickness mostly repeats.", "note": "This is one small glass. Its step scatters from glass to glass by 0.6 to 1.2 V, depending on the layer, so only the mean of many is a prediction. A state's shares are as the DFT code divides it among the atoms, and another division would give other shares.", "zero_of_the_shifts": "The blank only adds HfO₂ to HfO₂, which should shift nothing, yet its vacuum step lies 0.26 ± 0.05 V from that of the stack with no layer, for an unknown cause. So the zero of these shifts is unsure by about that much, and those from the blank were mostly more negative than the measured ones. This layer's mean shift is negative from the blank and positive from the stack with no layer, so the calculation doesn't show which way it moves a threshold.", "threshold_shift_of_all_cells_V": {"mean": -0.206, "standard_error": 0.065, "cells": 125, "mean_from_the_stack_with_no_layer": 0.062}, "r2SCAN": {"vacuum_step_hafnia_less_silica_eV": -0.798, "slab_gap_eV": 4.08, "highest_filled_state_shares": {"O": 0.95, "Si": 0.0, "Hf": 0.05, "Sc": 0.0, "Ga": 0.0}, "lowest_empty_state_shares": {"O": 0.41, "Si": 0.02, "Hf": 0.23, "Sc": 0.31, "Ga": 0.04}, "threshold_shift_V": -0.878, "largest_force_left_eV_per_angstrom": 0.099, "dopants": {"Ga": {"effective_coordination_number": 3.45, "oxygen_bond_angstrom": 1.802, "share_of_its_oxygens_on_Si": 0.43, "share_of_its_oxygens_on_Hf": 0.29}, "Sc": {"effective_coordination_number": 4.41, "oxygen_bond_angstrom": 2.047, "share_of_its_oxygens_on_Si": 0.33, "share_of_its_oxygens_on_Hf": 0.62}}, "Si_O_Si_bridges": 43, "oxygens_on_one_Si": 10, "O_O_bonds": 0}, "structure_from_the_learned_potentials": {"cell_angstrom": [10.5, 10.5, 29.0], "elements": "O O O O Si O O Si Si Si O O Si O O O O Si Si O O O O O Si Si O Si O O O O O Si Si Si O Si Si Si Si O O O O O O Si O O O O O O O O O O Si Si Si O O Si O O Si O O O Si O O O Hf O O Hf O O O Hf O O Hf O Hf Hf O O O O Hf Hf Hf O O O Hf Hf O O O O O O O Hf Hf Hf Hf O O Hf Hf O O O O Hf O O Hf Hf O Hf O Hf O O O Hf O O O O O O Hf O O O O O O Sc Ga Sc O Ga O Sc Sc O O O Sc O O O O Sc O O", "tags": "01001011111001110110111010011010100000000111001001101010000100000110111021211212122221222112111221122222221111111222111112112112121212122222121111111111111111111111", "positions_angstrom": [[6.782, 2.084, 7.618], [8.671, 9.137, 10.639], [2.41, 1.189, 8.415], [6.141, 0.869, 5.378], [1.662, 5.179, 12.378], [6.708, 7.78, 6.647], [4.191, 8.262, 11.386], [8.372, 9.833, 12.105], [10.257, 5.28, 9.92], [7.184, 7.018, 12.479], [5.336, 2.368, 12.062], [4.824, 8.987, 5.499], [7.979, 6.825, 7.065], [3.078, 2.949, 15.179], [4.682, 5.952, 10.202], [2.038, 3.679, 12.873], [10.348, 5.186, 8.3], [2.311, 0.452, 9.885], [8.59, 7.63, 10.011], [9.706, 1.882, 8.021], [1.149, 0.818, 10.982], [5.605, 6.567, 12.706], [9.933, 6.811, 10.375], [5.014, 4.557, 7.815], [4.743, 2.078, 10.586], [10.426, 5.354, 6.685], [1.465, 5.712, 6.233], [0.848, 0.198, 12.507], [2.152, 9.396, 9.442], [2.702, 5.34, 8.511], [1.063, 4.973, 10.87], [10.083, 3.88, 6.128], [6.503, 2.29, 14.371], [9.359, 0.531, 8.855], [7.016, 2.098, 6.005], [4.957, 0.007, 6.106], [5.346, 5.989, 5.557], [6.513, 0.741, 8.475], [1.21, 9.049, 8.139], [5.143, 7.518, 6.166], [9.977, 2.309, 6.474], [7.379, 6.932, 10.85], [7.409, 0.648, 12.297], [9.786, 10.327, 12.727], [9.336, 6.486, 6.189], [7.905, 10.429, 8.494], [3.648, 0.849, 10.736], [2.366, 6.455, 7.384], [0.948, 1.643, 6.139], [7.562, 8.604, 12.872], [5.982, 1.333, 9.861], [7.331, 5.355, 7.254], [9.27, 5.767, 15.906], [8.602, 1.874, 5.665], [4.116, 3.418, 9.918], [1.222, 7.476, 7.929], [6.362, 3.542, 5.605], [3.753, 7.246, 7.03], [2.174, 0.802, 6.819], [4.364, 6.701, 11.612], [5.979, 4.816, 6.535], [10.334, 9.829, 8.414], [5.356, 10.391, 7.704], [4.13, 4.898, 9.132], [1.809, 9.721, 6.791], [3.04, 6.044, 12.317], [1.762, 2.762, 14.178], [3.577, 0.885, 5.999], [9.182, 1.139, 10.346], [2.619, 1.578, 19.949], [6.185, 1.404, 13.074], [8.545, 7.534, 8.385], [7.632, 5.445, 21.795], [9.25, 3.103, 12.859], [2.38, 6.564, 22.092], [0.178, 0.91, 17.263], [0.845, 4.881, 17.285], [9.382, 1.312, 22.093], [9.201, 1.439, 19.945], [7.63, 7.971, 21.603], [7.603, 6.395, 17.842], [4.13, 3.98, 23.192], [4.122, 2.724, 21.609], [5.881, 7.937, 23.555], [2.38, 1.315, 22.093], [1.434, 1.269, 13.62], [5.882, 6.563, 22.087], [4.13, 9.229, 23.19], [2.383, 5.13, 23.622], [1.726, 9.386, 12.677], [9.245, 9.073, 19.87], [0.628, 7.97, 21.606], [7.631, 7.906, 19.414], [9.344, 0.058, 18.508], [4.246, 2.911, 19.582], [5.884, 5.128, 23.615], [0.629, 2.721, 21.611], [6.036, 9.173, 19.399], [2.777, 4.388, 16.71], [5.882, 1.313, 22.092], [9.382, 2.685, 23.563], [2.378, 7.937, 23.561], [5.881, 10.377, 23.618], [2.382, 10.379, 23.619], [4.13, 0.198, 21.799], [7.63, 2.721, 21.607], [9.419, 6.533, 19.856], [7.599, 2.679, 19.324], [5.643, 0.261, 18.208], [2.228, 0.768, 18.227], [4.238, 7.989, 19.348], [9.856, 8.259, 15.163], [5.199, 0.142, 13.477], [0.631, 9.226, 23.19], [7.632, 9.225, 23.188], [9.382, 10.376, 23.62], [6.016, 4.043, 19.761], [0.47, 3.322, 15.043], [5.856, 6.695, 19.884], [9.611, 5.586, 18.007], [2.413, 7.186, 19.823], [7.632, 0.196, 21.801], [8.26, 7.672, 16.044], [5.761, 5.248, 18.113], [9.38, 7.934, 23.558], [0.57, 8.025, 19.504], [1.93, 2.676, 17.57], [7.633, 3.979, 23.188], [5.616, 0.366, 16.213], [9.38, 5.128, 23.617], [5.808, 1.501, 19.912], [0.632, 3.977, 23.194], [3.769, 4.563, 18.521], [5.88, 2.688, 23.56], [7.577, 1.04, 18.07], [0.632, 0.194, 21.8], [0.633, 5.443, 21.801], [2.38, 2.688, 23.565], [9.383, 6.562, 22.088], [4.122, 7.973, 21.605], [0.993, 9.863, 18.993], [4.13, 5.447, 21.8], [4.861, 4.818, 16.163], [6.589, 3.435, 17.442], [8.144, 8.962, 17.6], [4.467, 6.85, 15.563], [5.479, 9.555, 14.993], [3.628, 9.44, 12.772], [3.728, 9.756, 18.378], [9.174, 2.71, 11.154], [9.141, 3.662, 18.339], [0.62, 6.802, 15.497], [9.387, 4.68, 13.921], [3.942, 8.578, 14.608], [6.406, 7.993, 15.369], [8.068, 6.057, 13.399], [5.451, 2.649, 15.972], [2.576, 6.18, 15.709], [4.676, 7.069, 17.591], [9.081, 4.24, 10.258], [4.281, 1.808, 17.834], [0.077, 2.873, 16.981], [0.598, 5.772, 13.494], [0.149, 7.361, 17.639]]}, "structure_after_r2SCAN": {"cell_angstrom": [10.5, 10.5, 29.0], "elements": "O O O O Si O O Si Si Si O O Si O O O O Si Si O O O O O Si Si O Si O O O O O Si Si Si O Si Si Si Si O O O O O O Si O O O O O O O O O O Si Si Si O O Si O O Si O O O Si O O O Hf O O Hf O O O Hf O O Hf O Hf Hf O O O O Hf Hf Hf O O O Hf Hf O O O O O O O Hf Hf Hf Hf O O Hf Hf O O O O Hf O O Hf Hf O Hf O Hf O O O Hf O O O O O O Hf O O O O O O Sc Ga Sc O Ga O Sc Sc O O O Sc O O O O Sc O O", "tags": "01001011111001110110111010011010100000000111001001101010000100000110111021211212122221222112111221122222221111111222111112112112121212122222121111111111111111111111", "positions_angstrom": [[6.782, 2.084, 7.618], [8.749, 9.084, 10.629], [2.41, 1.189, 8.415], [6.141, 0.869, 5.378], [1.832, 5.017, 12.256], [6.708, 7.78, 6.647], [4.306, 8.212, 11.397], [8.423, 9.783, 12.073], [10.353, 5.267, 9.914], [7.282, 6.956, 12.506], [5.339, 2.317, 12.041], [4.824, 8.987, 5.499], [7.979, 6.825, 7.065], [3.366, 2.678, 14.919], [4.773, 5.957, 10.139], [2.212, 3.492, 12.668], [10.348, 5.186, 8.3], [2.318, 0.43, 9.861], [8.683, 7.583, 10.008], [9.706, 1.882, 8.021], [1.122, 0.76, 10.92], [5.717, 6.451, 12.671], [10.06, 6.809, 10.34], [5.014, 4.557, 7.815], [4.718, 2.076, 10.575], [10.426, 5.354, 6.685], [1.465, 5.712, 6.233], [0.882, 0.055, 12.412], [2.186, 9.375, 9.416], [2.702, 5.34, 8.511], [1.205, 4.902, 10.755], [10.083, 3.88, 6.128], [6.681, 2.121, 14.212], [9.359, 0.531, 8.855], [7.016, 2.098, 6.005], [4.957, 0.007, 6.106], [5.346, 5.989, 5.557], [6.513, 0.741, 8.475], [1.21, 9.049, 8.139], [5.143, 7.518, 6.166], [9.977, 2.309, 6.474], [7.533, 6.836, 10.893], [7.417, 0.551, 12.139], [9.813, 10.301, 12.73], [9.336, 6.486, 6.189], [7.905, 10.429, 8.494], [3.629, 0.847, 10.722], [2.366, 6.455, 7.384], [0.948, 1.643, 6.139], [7.601, 8.564, 12.869], [5.954, 1.341, 9.838], [7.331, 5.355, 7.254], [9.558, 5.43, 15.709], [8.602, 1.874, 5.665], [4.097, 3.428, 9.927], [1.222, 7.476, 7.929], [6.362, 3.542, 5.605], [3.753, 7.246, 7.03], [2.174, 0.802, 6.819], [4.478, 6.648, 11.581], [5.979, 4.816, 6.535], [10.334, 9.829, 8.414], [5.356, 10.391, 7.704], [4.13, 4.898, 9.132], [1.809, 9.721, 6.791], [3.184, 5.917, 12.255], [2.02, 2.556, 13.982], [3.577, 0.885, 5.999], [9.194, 1.123, 10.334], [2.878, 1.134, 19.658], [6.211, 1.277, 12.953], [8.545, 7.534, 8.385], [7.896, 4.971, 21.512], [9.342, 2.92, 12.858], [2.644, 6.09, 21.809], [0.423, 0.52, 16.977], [1.095, 4.464, 17.214], [9.646, 0.838, 21.81], [9.466, 1.007, 19.655], [7.894, 7.497, 21.32], [7.83, 5.999, 17.569], [4.394, 3.506, 22.909], [4.386, 2.249, 21.326], [6.145, 7.462, 23.272], [2.644, 0.841, 21.81], [1.682, 1.037, 13.481], [6.146, 6.088, 21.804], [4.394, 8.755, 22.907], [2.647, 4.656, 23.339], [1.686, 9.187, 12.464], [9.5, 8.669, 19.585], [0.891, 7.496, 21.323], [7.875, 7.506, 19.141], [9.589, -0.364, 18.204], [4.512, 2.477, 19.317], [6.148, 4.654, 23.333], [0.892, 2.247, 21.328], [6.287, 8.768, 19.155], [2.975, 4.056, 16.514], [6.146, 0.839, 21.809], [9.645, 2.211, 23.281], [2.642, 7.463, 23.278], [6.144, 9.903, 23.336], [2.646, 9.905, 23.337], [4.394, -0.276, 21.517], [7.894, 2.246, 21.325], [9.67, 6.128, 19.602], [7.855, 2.255, 19.066], [5.93, -0.165, 17.924], [2.5, 0.352, 17.928], [4.482, 7.61, 19.102], [10.01, 7.967, 14.986], [5.226, 0.015, 13.342], [0.894, 8.752, 22.908], [7.895, 8.751, 22.906], [9.646, 9.901, 23.337], [6.261, 3.623, 19.526], [0.779, 3.129, 14.885], [6.105, 6.278, 19.615], [9.846, 5.191, 17.797], [2.669, 6.781, 19.551], [7.895, -0.278, 21.519], [8.398, 7.256, 15.734], [5.988, 4.869, 17.89], [9.644, 7.46, 23.275], [0.838, 7.64, 19.25], [2.212, 2.25, 17.252], [7.896, 3.505, 22.906], [5.939, 0.023, 15.942], [9.644, 4.654, 23.335], [6.071, 1.063, 19.63], [0.895, 3.503, 22.912], [4.007, 4.144, 18.285], [6.144, 2.214, 23.277], [7.841, 0.651, 17.785], [0.895, -0.28, 21.518], [0.897, 4.969, 21.519], [2.644, 2.213, 23.282], [9.647, 6.088, 21.806], [4.386, 7.499, 21.323], [1.254, 9.452, 18.682], [4.394, 4.973, 21.518], [5.066, 4.505, 15.943], [6.814, 3.086, 17.208], [8.336, 8.554, 17.327], [4.648, 6.525, 15.347], [5.659, 9.256, 14.719], [3.587, 9.351, 12.754], [3.997, 9.348, 18.083], [9.244, 2.678, 11.137], [9.355, 3.271, 18.076], [0.85, 6.591, 15.359], [9.556, 4.555, 13.802], [4.039, 8.357, 14.459], [6.502, 7.665, 15.176], [8.178, 6.068, 13.514], [5.615, 2.342, 15.801], [2.759, 5.856, 15.522], [4.891, 6.687, 17.364], [9.17, 4.276, 10.368], [4.554, 1.39, 17.568], [0.326, 2.485, 16.773], [0.747, 5.586, 13.342], [0.414, 6.969, 17.4]]}, "run_times": ["melt and quench of 2 cells with the learned potential PET-MAD, 64 runs (164 atoms): 4,152 to 5,146 s each on 4 vCPUs (AMD EPYC).", "r²SCAN relaxation, 127 runs (164 atoms): 97 to 1,127 s each on 16 vCPUs (AMD EPYC, Intel Xeon).", "HSE06 single point, 4 runs (164 atoms): 407 to 981 s each on 16 vCPUs (AMD EPYC, Intel Xeon)."]}